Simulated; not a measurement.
{"formula": "Y4C2Sb", "space_group": "Cmcm", "property": "core-level shift in X-ray photoemission", "of": {"line": "C 1s", "reference": "graphite, in space group 194"}, "method": {"name": "r²SCAN without spin–orbit coupling, with a core electron lifted to the Fermi level on one atom in a supercell of 70 atoms, and the valence electrons relaxed (ΔSCF). Our own script subtracts the reference crystal's result", "program": "VASP 6.6.1", "known_error": "Our only tests on magnets were ten lines of Fe, Co, Ni, NiO, Co₃Sn₂S₂, CuBi₂O₄ and VN (to which r²SCAN gives moments), of which divalent Cu's lay 1.5 eV below the measured one, and the others from 0.7 below to 0.4 above, while in ionic oxides without moments most lines were about 1 eV too high."}, "notes": ["A positive shift is a higher binding energy than the reference's. The initial-state part is from the level's depth in the ground state, and the screening part is positive where the hole is screened less well than in the reference. Satellites, vibrations and surfaces are left out.", "The level's depth is from the crystal's own cell, and the screening part from two runs of the supercell with the same settings, with the hole and without. There the hole's atom is a species of its own, and the others may have softer PAW files.", "The reference was calculated at its measured structure.", "The remaining notes are on the crystal's structure and ground state.", "r²SCAN can give a metal moments that are too large, or that the real one lacks, and can choose the wrong order."], "caution": "The crystal's structure or ground state is in some doubt; see the notes after the results.", "structure": {"cell": {"a": 3.848, "b": 12.315, "c": 12.808}, "sites": [["Y", "4a", 0, 0, 0], ["Y", "4c", 0, 0.4207, 0.25], ["Y", "8f", 0, 0.2614, 0.6029], ["C", "8f", 0, 0.3638, 0.0587], ["Sb", "4c", 0, 0.1105, 0.25]], "relaxed_in": "r²SCAN", "starting_structure": "a calculated one from the Alexandria database"}, "values": {"binding_energy_from_the_fermi_level_eV": 281.2, "binding_energy_shift_eV": -3.2, "initial_state_part_eV": -1.7, "screening_part_eV": -1.49, "counted_from": "the Fermi level", "reference_counted_from": "the Fermi level"}, "ground_state": {"method": "r²SCAN", "program": "our DFT code", "energy_above_hull_meV_per_atom": 9, "magnetic_order": "ferromagnetic", "kind_of_order_is_decided_in_this_method": false}, "notes_on_the_results": {"notes": ["The spins were started in the crystal's ferromagnetic order. The reference, graphite, is calculated with no moments allowed, so any shift includes what the moments themselves do.", "The remaining notes are on the crystal's structure and ground state.", "The magnetic order is undecided, since a rougher run with opposed spins, which are slight within the atomic spheres, ended near or below parallel spins and wasn't followed up."]}, "run_times": {"this_property": ["VASP, r²SCAN ground state with its core levels, 2 runs: 23 s (4 atoms, 7,290 k-points) and 17 min (14 atoms, 324 k-points, spin-polarised) on 16 vCPUs (AMD EPYC).", "VASP, r²SCAN ΔSCF core-level binding energy from a ground state and a core-hole run, 2 runs: 6.3 min (96 atoms, 48 k-points) and 40 min (70 atoms, 16 k-points, spin-polarised) on 16 vCPUs (AMD EPYC).", "Together these used 17 vCPU-hours.", "Its runs, timed or not, include those on its reference."]}}